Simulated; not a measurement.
{"formula": "RbAgZrCl6", "space_group": "P-31c", "property": "effective masses", "method": {"name": "r²SCAN+rVV10 without spin–orbit coupling or phonons, as the bare bands' conductivity masses, averaged over each edge's carriers at 300 K", "program": "The DFT code and BoltzTraP2 26.3.1"}, "notes": ["A carrier's mass is the harmonic mean over directions.", "The distance to the next band is the least at one k-point, among the states within 0.1 eV of the edge.", "A density-of-states mass gives the effective density of states at 300 K, and can lie under the conductivity mass where a band isn't parabolic.", "Spin–orbit coupling splits a degenerate valence top, and can make the holes' density-of-states mass lighter.", "Values are capped at 50 mₑ. A heavier mass is only rough, and the interpolation's noise can make it far too light.", "The remaining notes are on the crystal's structure and ground state.", "r²SCAN+rVV10 puts Cu's and Ag's filled d levels too high, so such a compound's gap is typically 1 to 2 eV too narrow, and can close."], "caution": "Some of these results are doubtful; see the notes after them.", "structure": {"cell": {"a": 6.884, "c": 13.499}, "sites": [["Rb", "2b", 0, 0, 0], ["Ag", "2c", "1/3", "2/3", 0.25], ["Zr", "2d", "2/3", "1/3", 0.25], ["Cl", "12i", 0.0286, 0.3892, 0.6424]], "relaxed_in": "r²SCAN+rVV10", "starting_structure": "a calculated one from the Alexandria database"}, "values": {"electron_mass_mₑ": 6.1, "electron_masses_by_direction_mₑ": {"in the ab plane": 4.5, "along c": 21}, "electron_density_of_states_mass_mₑ": 4.4, "effective_density_of_conduction_states_at_300_K_per_cm3": 2.3e+20, "conduction_bottom_at": "Γ", "distance_to_the_next_conduction_band_eV": 0.0, "hole_mass_mₑ": 17, "hole_masses_by_direction_mₑ": {"in the ab plane": 12, "along c": "over 50"}, "hole_density_of_states_mass_mₑ": 20, "effective_density_of_valence_states_at_300_K_per_cm3": 2.3e+21, "valence_top_at": "Γ", "distance_to_the_next_valence_band_eV": 0.0}, "ground_state": {"method": "r²SCAN+rVV10", "program": "dft", "energy_above_hull_meV_per_atom": 46, "magnetic_order": "none"}, "notes_on_the_results": {"notes": ["Holes, whose edge lies at Γ: 11.6 mₑ in the ab plane and 170 along c, with a harmonic mean of 16.8. Their density-of-states mass, with all bands and valleys, is 20.1 mₑ. Two bands meet at the edge, to within 5 meV."], "on_the_method": {"known_error": "We have no test on bands as narrow as its electrons' and holes', whose masses depend strongly on the functional, and whose real carriers often hop as small polarons."}}, "run_times": {"this_property": ["r²SCAN+rVV10 single point with band energies, 4 runs (18 atoms, 32 k-points): from 8 s (bands at 17 k-points) to 45 s (bands at 320 k-points) on 16 vCPUs (Intel Xeon), summing to 1.8 min.", "BoltzTraP2, band interpolation and Boltzmann transport (18 atoms, 10 bands, 72 irreducible k-points): 5 s on 4 vCPUs (AMD EPYC).", "Together these used 29 vCPU-minutes."]}}